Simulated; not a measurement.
{"formula": "YAgP2S6", "space_group": "P-31c", "property": "lattice thermal conductivity", "of": {"temperature_K": 600}, "method": {"name": "the phonons' Boltzmann equation with three-phonon, four-phonon and isotope scattering, and wave-like tunnelling between branches, on forces from r²SCAN+rVV10", "program": "The DFT code, phono3py 4.13 and FourPhonon 1.3, with our own scripts for the force constants", "known_error": "In our tests near 300 K, some in PBEsol, crystals that were too anharmonic for this method or had imaginary modes came out at 0.3 to 4 times the measured value."}, "notes": ["The crystal is taken as perfectly ordered, and any mixing of its elements on one kind of site, as in a solid solution, would usually lower the conductivity, and greatly if their masses differ widely.", "Wavevectors q are in the reciprocal axes of the conventional cell.", "The remaining notes are on the crystal's structure and ground state.", "r²SCAN+rVV10 puts Cu's and Ag's filled d levels too high, so such a compound's gap is typically 0.6 to 1.1 eV too narrow, and can close."], "caution": "Some of these results are doubtful; see the notes after them.", "values": {"conductivity_W_per_m_K": null}, "structure": {"cell": {"a": 6.312, "c": 13.005}, "sites": [["Ag", "2c", "1/3", "2/3", 0.25], ["Y", "2a", 0, 0, 0.25], ["P", "4f", "1/3", "2/3", 0.664], ["S", "12i", 0.0289, 0.3555, 0.6193]], "relaxed_in": "r²SCAN+rVV10", "starting_structure": "a guess, made by putting other elements into another crystal's structure, and relaxing or resizing it with learned potentials"}, "ground_state": {"method": "r²SCAN+rVV10", "program": "dft", "energy_above_hull_meV_per_atom": 3, "magnetic_order": "none"}, "notes_on_the_results": {"notes": ["The conductivity isn't settled, since at 600 K the calculated widths of its phonons are on average 33.0% of their frequencies, counting none as over 100%, and we trust this perturbation theory only up to 8%. Without four-phonon scattering, whose calculated rates are unsure once they are so high, the mean width would be 17.5%. The fitted force constants give no imaginary phonon.", "Much of the heat would pass by tunnelling between modes, which this method overestimates in a crystal of weakly bound layers, chains or molecules. The solution itself came to 0.35 W/(m K), as a mean over directions. That and the figures below may be far off, and count as no values. In our tests, crystals that were too anharmonic mostly came out at 0.4 to 0.9 times their measured conductivities, but CuI at 4 times. The force constants were fitted to the forces in 70 randomly displaced supercells, with Born charges found by perturbation theory with r²SCAN.", "By direction, the solution came to 0.40 W/(m K) in the plane of a and b, and 0.25 along c. The lowest isn't settled, since much of it is tunnelling between modes, which this method overestimates across weakly bound layers or chains.", "The heat capacity is 1.77 MJ/(m³ K). In displacements as large as classical thermal motion's, the cubic forces are 24% of the harmonic ones. The strongest bonds set that figure, which says little of a loosely held atom. Over all the modes, most of which carry little heat, the phonons' widths are on average 33.0% of their frequencies, and would be 17.5% without four-phonon scattering. Four-phonon collisions make 46% of the scattering of those that carry the heat.", "Half of the heat is carried by phonons below 95 cm⁻¹, and nine tenths below 578, in a spectrum that reaches 601 and whose widest gap runs from 448 to 554. Half is carried by free paths of over 0.39 nm, in modes that hold 4.2% of the heat capacity. Half is carried by phonons that are faster than 1.3 km/s, and half by those that live longer than 0.38 ps. These medians follow whichever modes still carry the heat, so more scattering can raise them.", "By frequency, in steps of 100 cm⁻¹ from zero, the shares of the heat are 50, 8, 12, 10, 0 and 19%. By branch, counted from the lowest at each wavevector, the first 6 carry 3, 3, 5, 3, 3 and 12%, and the other 54 together 70%.", "These are the 8 modes with the largest shares of the heat on this mesh of 405 wavevectors, each with its number of equivalent wavevectors, its frequency, speed and lifetime, and their joint share: branch 6 at q = (1/9, 0, 0), ×6, 31 cm⁻¹, 3.7 km/s, 1.0 ps, 6.3%; branch 6 at q = (1/9, 0, 1/5), ×12, 32 cm⁻¹, 3.3 km/s, 0.61 ps, 4.7%; branch 2 at q = (0, 0, 1/5), ×2, 8 cm⁻¹, 1.6 km/s, 8.0 ps, 2.2%; branch 1 at q = (0, 0, 1/5), ×2, 8 cm⁻¹, 1.6 km/s, 8.0 ps, 2.2%; branch 60 at q = (1/9, 0, 2/5), ×12, 578 cm⁻¹, 3.0 km/s, 0.44 ps, 1.7%; branch 60 at q = (1/9, 0, 1/5), ×12, 590 cm⁻¹, 3.5 km/s, 0.31 ps, 1.7%; branch 3 at q = (1/9, 0, 2/5), ×12, 22 cm⁻¹, 1.9 km/s, 0.73 ps, 1.5%; branch 5 at q = (1/9, 0, 2/5), ×12, 30 cm⁻¹, 2.2 km/s, 0.34 ps, 0.9%. The modes nearest Γ also stand for the longer waves that the mesh misses, so their shares, and those of the lowest frequencies, depend on the mesh. The four-phonon rates are sampled at random, so the lifetime and share of a mode that is scattered mostly that way can be far off.", "It would be 22% higher without four-phonon scattering, the same with one isotope of each element, and the same by relaxation times. Tunnelling between modes gives 83% of it, or 0.29 W/(m K), which is left out of the shares of the heat above. In grains of 100 nm, whose walls scatter every phonon, it is 0.35 W/(m K), or 100% as much. That includes 0.29 W/(m K) of tunnelling, which was calculated again with the walls' scattering added to the modes' widths. Of the heat in those grains, tunnelling aside, half is carried below 106 cm⁻¹ and nine tenths below 578, and the lowest three branches carry 11%. Tunnelling isn't calculated again for the mean values without four-phonon scattering and with one isotope of each element, but is held at 0.29 W/(m K).", "By the fitted force constants, the lowest optical mode at Γ is 16 cm⁻¹, moving the atoms mostly along c, with 86% of its kinetic energy on Ag and 12% on S; and the lowest mode of the waves that double the cell, at A, is 15 cm⁻¹, moving the atoms mostly along c, with 85% of its kinetic energy on Ag and 13% on S. Under 40 cm⁻¹ the fit can be off by tens of cm⁻¹, and can hide a weak instability. A mode can be low because its atoms are heavy, so these shares needn't show which atom is held most loosely.", "At 600 K its phonons are strongly damped. Heat then also shifts their frequencies, which is left out, and can change the value by a third or more.", "A separate calculation of its harmonic spectrum, by frozen waves, found no imaginary mode at its own wavevectors."]}, "run_times": {"this_property": ["Drawing of randomly displaced supercells: 2 s on 4 vCPUs (AMD EPYC).", "r²SCAN+rVV10 single point, 74 runs: from 8 s (60 atoms, 6 k-points) to 48 s (100 atoms, 12 k-points) on 16 vCPUs, summing to 22 min.", "r²SCAN DFPT permittivity and Born charges with their ground state (20 atoms, 48 k-points, further k-points of its own for the field's response): 25 s on 16 vCPUs (AMD EPYC).", "phono3py and FourPhonon, phonon Boltzmann transport with three-phonon scattering and randomly sampled four-phonon processes, after a fit of force constants to given forces (20 atoms, 405 three-phonon q-points): 4.7 min on 16 vCPUs (AMD EPYC).", "Together these used 7.2 vCPU-hours."]}}